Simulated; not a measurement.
{"formula": "InSbS4", "space_group": "Imma", "property": "band gap", "method": {"name": "HSE06, without phonons or spin–orbit coupling, but for the values that name the coupling", "program": "dft"}, "notes": ["The change that spin–orbit coupling makes to the gap is from HSE06 made self-consistent with it.", "Coordinates of k are in the reciprocal axes of the conventional cell."], "structure": {"cell": {"a": 7.284, "b": 7.559, "c": 10.475}, "sites": [["In", "4a", 0, 0, 0], ["Sb", "4c", 0.25, 0.25, 0.25], ["S", "8h", 0, 0.0116, 0.2543], ["S", "8i", 0.249, 0.25, 0.0126]], "relaxed_in": "r²SCAN", "starting_structure": "a calculated one from the Alexandria database"}, "values": {"band_gap_eV": 0.88, "gap_type": "indirect", "valence_top_at": "zone-boundary point k = (0, 0, 1)", "conduction_bottom_at": "Γ", "least_direct_gap_eV": 0.97, "least_direct_gap_at": "Γ", "band_gap_with_spin_orbit_eV": 0.89, "least_direct_gap_with_spin_orbit_eV": 0.98}, "ground_state": {"method": "r²SCAN", "program": "dft", "energy_above_hull_meV_per_atom": 73, "band_gap_eV": 0.29, "band_gap_with_spin_orbit_eV": 0.3, "magnetic_order": "none"}, "notes_on_the_results": {"notes": ["The coupling changes the ground state's gap, and its direct gaps on average, by so little that the bands are taken not to be inverted by it."], "on_the_method": {"known_error": "In our tests on 27 semiconductors to which it gave under 1 eV, HSE06 missed the measured gap by 0.2 eV on average."}}, "run_times": {"this_property": ["HSE06 single point (12 atoms, 4×4×4 k-mesh): 21 s on 16 vCPUs (AMD EPYC).", "HSE06 single point with band energies, 5 runs (12 atoms, bands at 4 k-points): from 16 s (3×3×3 k-mesh) to 33 s (4×4×4 k-mesh) on 16 vCPUs (AMD EPYC), summing to 2.0 min.", "HSE06+SOC single point with band energies, 2 runs (12 atoms, 45 k-points): 1.7 min (bands at 2 k-points) and 1.9 min (bands at 4 k-points) on 32 vCPUs (AMD EPYC).", "Together these used 2.6 vCPU-hours."]}}